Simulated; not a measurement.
{"film": "amorphous InGaZnO₄ (cooled at 270 K/ps)", "defect": "an oxygen vacancy", "method": "Plane-wave PAW DFT in VASP 6.6.1, with the potentials In_d, Ga_d_GW, Zn, O and H, at 450 eV, in a periodic amorphous cell of about 72 metal atoms, made self-consistent at the one k-point (¼, ¼, ¼). Each run begins with a rough one in PBEsol, which in a charged cell gives a BRMIX warning, as it starts from neutral atoms. Every run is a single point at a structure that r²SCAN relaxed in our DFT code, in a cell that a learned potential had quenched. A defect's structure is a minimum from a search about one site. It needn't be the lowest there, nor its charge the stable one. The cell has one defect for about 100 O, and a uniform background cancels any charge. Its O are matched to the perfect film's by the least movement, which also names any vacant site, and a distance from the defect is from the nearest of that site and its H. r²SCAN and LAK are meta-GGAs, and HSE06 is a screened hybrid. A quadrupole coupling, as NMR sees it, is C_Q = eQV_zz/h, where V_zz is the largest principal value in size of the electric field gradient at the nucleus, with the atoms at rest and no spin. η is that tensor's asymmetry, from 0 to 1, and near 1 the sign of C_Q means little. Q is 2.85783 for ²H, −25.58 for ¹⁷O, 772 for ¹¹⁵In, 107 for ⁷¹Ga and 122 for ⁶⁷Zn, in mb (Pyykkö, Mol. Phys. 116, 1328, 2018), the last good to 8%. The cores are frozen, so their polarisation is left out. The atoms described are any H, any hydroxyl's O, the nearest metal to any H on metal and, where electrons are trapped, the nearby metal or pair of metals whose spheres gain most s electrons in r²SCAN. Beside an H, those must also match the metals that hold the electrons in our DFT code. If that leaves no O or no metal, the most changed one is added, which is that within 4 Å whose 1s level the defect moves most, up or down. In, Ga and Zn count as bonded to O within 2.65, 2.35 and 2.5 Å, and to H within 2.45, 2.2 and 2.25, and H to O within 1.3. Sites with no such form, which can be most of them, give no value. Two sites that lead to one form count once, and a quantity is over those that have it in all its methods.", "film's_making": "The film is modelled by 8 cubic, periodic and stoichiometric cells of 168 atoms, with no surface and no hydrogen of their own. A learned potential cooled each from a melt, at 270 K/ps from 1,900 to 700 K, at no pressure. r²SCAN relaxed the cells to zero pressure, though a cube keeps a shear stress of about 1 GPa, and aged them: it put a vacancy (neutral, and +2) or a proton at each O, or a hydride beside each metal atom, relaxed, undid that and relaxed again, and kept any form that was over 0.04 eV lower with no O–O or metal–metal bond. A wider search can still find lower ones. A sputtered or ALD film isn't made so, and its structure may differ.", "known_errors": "Against PySCF's r²SCAN with all electrons in 11 small molecules, the gradients at In, Ga and Zn were on average 10 to 12% too small with the usual potentials, and 2 to 4% with semicore ones, which free the next s and p shells. With either they were about 4% too small at O, and 3% too large at H. In four cells of amorphous InGaZnO₄, semicore potentials raised In's by 10%, Ga's by 9% and Zn's by 4%. No value here is corrected for that. In five defects' cells with the usual potentials, a cutoff of 600 eV or four k-points moved an element's in r²SCAN by under 1% on average. No larger cell was tried, and no second code has repeated a film.", "lab_check": "Against seven measured couplings of Zn, Ga and O in crystalline oxides and hydroxides, r²SCAN's median miss was 20%, which misses our bar of 15%, LAK's 20% and HSE06's 18%. r²SCAN's were 20 to 26% too small at three Ga, 43% at the one Zn, and up to 17% too large at three O. With semicore potentials, which we tried afterwards, its median miss was 18%. We found none at In or H, or in a film.", "summary_of": "Quadrupole couplings", "density_g/cm³": 5.75, "cells": 8, "the size of ¹¹⁵In's C_Q at a metal with a share of the trapped electrons at charge 0, in MHz": {"values": 28, "how_many_of_those_are_of_a_form_that": {"relaxes to another structure in HSE06": 6, "leaves a lasting rearrangement of the film": 5}, "mean": {"r²SCAN": 242, "LAK": 245, "HSE06": 258}, "standard_deviation": {"r²SCAN": 82, "LAK": 83, "HSE06": 87}, "least": {"r²SCAN": 122, "LAK": 112, "HSE06": 129}, "most": {"r²SCAN": 395, "LAK": 406, "HSE06": 421}, "mean_by_the_atom's_neighbours,_or_for_a_hydroxyl's_H_by_its_O's": {"3 O (5 values)": {"r²SCAN": 309, "LAK": 312, "HSE06": 327}, "4 O (16 values)": {"r²SCAN": 225, "LAK": 230, "HSE06": 242}, "5 O (7 values)": {"r²SCAN": 232, "LAK": 234, "HSE06": 246}}}, "the size of ¹¹⁵In's C_Q at the most changed metal within 4 Å at charge +2, in MHz": {"values": 14, "how_many_of_those_are_of_a_form_that": {"leaves a lasting rearrangement of the film": 4, "relaxes to another structure in HSE06": 3, "lies over another that a wider search found at its site": 1}, "mean": {"r²SCAN": 289, "LAK": 285, "HSE06": 307}, "standard_deviation": {"r²SCAN": 100, "LAK": 97, "HSE06": 107}, "least": {"r²SCAN": 131, "LAK": 131, "HSE06": 137}, "mean_by_the_atom's_neighbours,_or_for_a_hydroxyl's_H_by_its_O's": {"4 O (4 values)": {"r²SCAN": 375, "LAK": 368, "HSE06": 400}, "5 O (8 values)": {"r²SCAN": 272, "LAK": 269, "HSE06": 287}}}, "the size of ¹⁷O's C_Q at the most changed O within 4 Å at charge +2, in MHz": {"values": 34, "how_many_of_those_are_of_a_form_that": {"leaves a lasting rearrangement of the film": 15, "relaxes to another structure in HSE06": 3, "lies over another that a wider search found at its site": 4}, "mean": {"r²SCAN": 3.99, "LAK": 3.74, "HSE06": 4.15}, "standard_deviation": {"r²SCAN": 1.76, "LAK": 1.64, "HSE06": 1.81}, "least": {"LAK": 0.8}, "most": {"r²SCAN": 7.14, "LAK": 6.8, "HSE06": 7.35}, "mean_by_the_atom's_neighbours,_or_for_a_hydroxyl's_H_by_its_O's": {"In2Ga (4 values)": {"r²SCAN": 5.98, "LAK": 5.64, "HSE06": 6.18}, "In2Zn2 (3 values)": {"r²SCAN": 2.31, "LAK": 2.2, "HSE06": 2.44}, "InGa2 (6 values)": {"r²SCAN": 5.57, "LAK": 5.18, "HSE06": 5.8}, "InGaZn2 (5 values)": {"r²SCAN": 3.04, "LAK": 2.91, "HSE06": 3.17}}}, "the size of ¹⁷O's C_Q at the most changed O within 4 Å at charge 0, in MHz": {"values": 32, "how_many_of_those_are_of_a_form_that": {"leaves a lasting rearrangement of the film": 8, "relaxes to another structure in HSE06": 5, "is shallow in r²SCAN, and may ionise in a larger cell": 1}, "mean": {"r²SCAN": 3.65, "LAK": 3.41, "HSE06": 3.82}, "standard_deviation": {"r²SCAN": 1.36, "LAK": 1.26, "HSE06": 1.41}, "least": {"r²SCAN": 1.28, "LAK": 1.22, "HSE06": 1.35}, "most": {"r²SCAN": 5.96, "LAK": 5.72}, "mean_by_the_atom's_neighbours,_or_for_a_hydroxyl's_H_by_its_O's": {"Ga2Zn (3 values)": {"r²SCAN": 4.49, "LAK": 4.13, "HSE06": 4.69}, "In2GaZn (3 values)": {"r²SCAN": 2.48, "LAK": 2.35, "HSE06": 2.54}, "In2Zn2 (3 values)": {"r²SCAN": 2.26, "LAK": 2.12, "HSE06": 2.42}, "In3 (4 values)": {"r²SCAN": 4.07, "LAK": 3.7, "HSE06": 4.37}, "InGaZn (3 values)": {"r²SCAN": 4.95, "LAK": 4.65, "HSE06": 5.15}}}, "the size of ⁶⁷Zn's C_Q at a metal with a share of the trapped electrons at charge 0, in MHz": {"values": 11, "how_many_of_those_are_of_a_form_that": {"leaves a lasting rearrangement of the film": 3, "relaxes to another structure in HSE06": 2}, "mean": {"r²SCAN": 25.1, "LAK": 25.9, "HSE06": 26.1}, "standard_deviation": {"r²SCAN": 12.5, "LAK": 12.8, "HSE06": 12.8}, "most": {"r²SCAN": 46.6, "LAK": 47.5, "HSE06": 47.8}}, "the size of ⁶⁷Zn's C_Q at the most changed metal within 4 Å at charge +2, in MHz": {"values": 12, "how_many_of_those_are_of_a_form_that": {"leaves a lasting rearrangement of the film": 6, "lies over another that a wider search found at its site": 2}, "mean": {"r²SCAN": 38.8, "LAK": 39.2, "HSE06": 39.9}, "standard_deviation": {"r²SCAN": 14.2, "LAK": 14.3, "HSE06": 14.6}, "least": {"r²SCAN": 15.0, "LAK": 15.3, "HSE06": 15.4}, "mean_by_the_atom's_neighbours,_or_for_a_hydroxyl's_H_by_its_O's": {"3 O (5 values)": {"r²SCAN": 51.7, "LAK": 52.1, "HSE06": 53.3}, "4 O (7 values)": {"r²SCAN": 29.6, "LAK": 30.0, "HSE06": 30.2}}}, "the size of ⁷¹Ga's C_Q at a metal with a share of the trapped electrons at charge 0, in MHz": {"values": 19, "how_many_of_those_are_of_a_form_that": {"leaves a lasting rearrangement of the film": 6, "relaxes to another structure in HSE06": 1, "is shallow in r²SCAN, and may ionise in a larger cell": 1}, "mean": {"r²SCAN": 19.2, "LAK": 20.1, "HSE06": 20.1}, "standard_deviation": {"r²SCAN": 6.4, "LAK": 6.6, "HSE06": 6.7}, "least": {"r²SCAN": 7.4, "LAK": 8.7, "HSE06": 8.1}, "most": {"r²SCAN": 33.8, "LAK": 35.1, "HSE06": 35.5}, "mean_by_the_atom's_neighbours,_or_for_a_hydroxyl's_H_by_its_O's": {"3 O (16 values)": {"r²SCAN": 19.6, "LAK": 20.6, "HSE06": 20.5}, "4 O (3 values)": {"r²SCAN": 17.2, "LAK": 17.6, "HSE06": 17.6}}}, "the size of ⁷¹Ga's C_Q at the most changed metal within 4 Å at charge +2, in MHz": {"values": 8, "how_many_of_those_are_of_a_form_that": {"leaves a lasting rearrangement of the film": 5, "lies over another that a wider search found at its site": 1}, "mean": {"r²SCAN": 35.6, "LAK": 35.6, "HSE06": 36.9}, "standard_deviation": {"r²SCAN": 12.5, "LAK": 12.5, "HSE06": 12.9}, "least": {"r²SCAN": 23.4, "LAK": 23.3, "HSE06": 24.3}, "most": {"r²SCAN": 60.3, "LAK": 60.3, "HSE06": 62.7}}}